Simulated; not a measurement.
{"formula": "Sr2NpZrO6", "space_group": "C2/m", "property": "band gap", "method": {"name": "HSE06, without phonons or spin–orbit coupling", "program": "dft", "known_error": "We have no test on such magnets, and in our tests on four magnetic dioxides of actinides HSE06 missed the measured gap by 0.3 eV on average."}, "notes": ["Whether the gap is direct is judged in the zone of the magnetic cell, which is twice as large as the crystal's primitive cell and folds its bands.", "Spin–orbit coupling, which is left out, splits a partly filled f shell, and may change this gap markedly.", "The remaining notes are on the crystal's structure and ground state.", "A partly filled 5f shell has several states in r²SCAN, and a calculation can end in one that is up to 0.1 eV per atom above the lowest, with another gap and another ranking of the magnetic orders.", "The ground state's moments on neptunium are the spins alone, without the orbital moments that spin–orbit coupling brings. The real moments on neptunium, and their order, may be quite different, or they may vanish.", "r²SCAN puts the filled 5f levels of neptunium too high and the empty ones too low, so the real gap may be much wider than r²SCAN's, as it was by 1.5 to 2 eV in our tests of three dioxides.", "r²SCAN can choose the wrong magnetic order, or give one to a crystal that really has none."], "caution": "Some of these results are doubtful; see the notes after them.", "values": {"band_gap_eV": 3.76, "gap_type": "direct", "least_direct_gap_eV": 3.76, "band_gap_with_spin_orbit_eV": null}, "structure": {"cell": {"a": 10.239, "b": 5.967, "c": 5.98, "beta": 125.07}, "sites": [["Sr", "4i", 0.2485, 0, 0.7311], ["Np", "2a", 0, 0, 0], ["Zr", "2d", 0, 0.5, 0.5], ["O", "4i", 0.2584, 0, 0.1583], ["O", "8j", 0.0569, 0.2557, 0.3156]], "relaxed_in": "r²SCAN", "starting_structure": "a calculated one from the Open Quantum Materials Database"}, "ground_state": {"method": "r²SCAN", "program": "dft", "energy_above_hull_meV_per_atom": 23, "band_gap_eV": 1.78, "band_gap_with_spin_orbit_eV": 1.7, "magnetic_order": "antiferromagnetic"}, "notes_on_the_results": {"notes": ["HSE06's state is the lower of two that were found with the d or f orbitals filled differently, by 4 meV per atom.", "HSE06 with spin–orbit coupling isn't set up here for magnets. The change that the coupling makes in r²SCAN would leave a gap of 3.68 eV, but what it does to this partly filled shell there needn't hold in HSE06.", "The remaining notes are on the crystal's structure and ground state.", "A run with spin–orbit coupling can settle in several states, so it was started both afresh and from the saved density of a run without the coupling. The start from the density gives the values with the coupling, since it ended 141 meV per Np atom below the fresh start, which had a gap of 1.38 eV. These starts can't rule out a still lower state. Each run that read the density was on the DFT code, and its time includes a repeat of the run that saved it."]}, "run_times": {"this_property": ["HSE06 single point with band energies, 2 runs (20 atoms, 24 k-points, bands at 4 k-points, spin-polarised): 11 to 15 min each on 16 vCPUs (Intel Xeon).", "PBEsol+U single point, 2 runs (20 atoms, 15 k-points, spin-polarised): 9 s to 3.4 min each on 4 vCPUs.", "PBEsol+U search for the lowest filling of the orbitals (20 atoms, 15 k-points, spin-polarised, light settings): 2.1 min on 4 vCPUs (Intel Xeon).", "Together these used 7.2 vCPU-hours."]}}